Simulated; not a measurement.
{"formula": "SnSe", "space_group": "Pnma", "property": "an insulator's quasiparticle gap, as photoemission measures it", "method": {"name": "G₀W₀, starting from the crystal as relaxed in r²SCAN+rVV10", "program": "dft", "settings": {"start": "HSE06"}, "as_run": ["G₀W₀ from HSE06, by the DFT code, on the structure that r²SCAN+rVV10 relaxed in the DFT code, with the screening's full dependence on frequency and without spin–orbit coupling or phonons."], "by_quantity": ["band gap, least direct gap: G₀W₀ from HSE06"], "in_general": "One step of many-body perturbation theory corrects a starting functional's band edges for screened exchange and correlation. Excitons, phonons and spin–orbit coupling, which usually lower absorption edges, are left out. Started from r²SCAN it averaged 0.1 eV above 24 simple solids' measured gaps, and started from HSE06 0.3, scattering by 0.2. From r²SCAN, shallow filled d levels left gaps too narrow, by 1.4 eV in CuCl and 0.5 in ZnO, probably partly because our basis is incomplete. The DFT code calculates the quasiparticle levels. Our own scripts extrapolate them in plane waves and k-points, interpolate the corrections onto the crystal's denser bands, and for heavy atoms may estimate spin–orbit coupling from its effect in r²SCAN."}, "notes": ["G₀W₀ from HSE06, by the DFT code, on the structure that r²SCAN+rVV10 relaxed in the DFT code, with the screening's full dependence on frequency and without spin–orbit coupling or phonons."], "caution": "Some of these results are doubtful; see the notes after them.", "structure": {"cell": {"a": 11.528, "b": 4.121, "c": 4.576}, "sites": [["Sn", "4c", 0.1179, 0.25, 0.1161], ["Se", "4c", 0.3536, 0.25, 0.0145]], "relaxed_in": "r²SCAN+rVV10", "starting_structure": "a calculated one from the Materials Project"}, "values": {"band_gap_by_G₀W₀_from_HSE06_in_eV": 1.36, "least_direct_gap_by_G₀W₀_from_HSE06_in_eV": 1.62, "excess_of_the_least_direct_gap_over_the_band_gap_by_G₀W₀_from_HSE06_in_eV": 0.26}, "notes_on_the_results": {"notes": ["Band gap by G₀W₀: 1.36 eV, indirect, from a point near k = (0, 0, 0.44) to a point near k = (0, 0.33, 0). The least direct gap is 1.62 eV, at a point near k = (0, 0.32, 0). Here k is in the reciprocal axes of the conventional cell.", "In HSE06, G₀W₀'s two edge states lie 1.04 eV apart. With bare exact exchange in place of HSE06's exchange and correlation they would lie 4.6 eV apart, so screening takes back 3.2 eV. The quasiparticles' weights Z are 0.79 at the top and 0.80 at the bottom.", "Convergence: 64 k-points, with the screening and the empty bands cut off at 100 eV, give an unconverged 1.12 eV. Extrapolating the mesh, from 30 and 64 points, changes that by +0.07 eV. Extrapolating the basis, by runs with harder PAW files and cutoffs of up to 260 eV on a coarser mesh, from r²SCAN, and by a remainder that is fitted to higher cutoffs in small cells, changes it by +0.17 eV. An edge lies between the mesh's points, where the correction is interpolated. The numerical error is about ±0.08 eV, mostly from the k-mesh.", "Spin–orbit coupling narrows r²SCAN's gap by 0.04 eV."], "on_the_method": {"caveats": ["An edge lies between the mesh's points, where the correction is interpolated. The numerical error is about ±0.08 eV, mostly from the k-mesh."], "uncertainty_of_the_calculation": {"band gap": "0.08 eV"}}}, "run_times": {"this_calculation": ["G₀W₀@HSE06 quasiparticle energies with their ground state (8 atoms, 30 k-points, 554 bands, 100 eV screening cutoff): 10 min on 16 vCPUs (Intel Xeon).", "G₀W₀@HSE06 quasiparticle energies with their ground state (8 atoms, 64 k-points, 554 bands, 100 eV screening cutoff): 17 min on 60 vCPUs (AMD EPYC).", "G₀W₀@r²SCAN quasiparticle energies with their ground state, 3 runs (8 atoms, 4 k-points): from 2.0 min (554 bands, 100 eV screening cutoff) to 11 min (1,122 bands, 165 eV screening cutoff) on 4 vCPUs (Intel Xeon), summing to 16 min.", "G₀W₀@r²SCAN quasiparticle energies with their ground state (8 atoms, 4 k-points, 2,146 bands, 260 eV screening cutoff): 13 min on 16 vCPUs (Intel Xeon).", "r²SCAN+rVV10 single point with band energies (8 atoms, 48 k-points, bands at 27 k-points): 12 s on 4 vCPUs (Intel Xeon).", "r²SCAN single point, 2 runs (8 atoms): 15 s (48 k-points) and 17 s (192 k-points) on 4 vCPUs (Intel Xeon).", "r²SCAN single point with band energies, 4 runs (8 atoms, 48 k-points): from 12 s (bands at 3 k-points) to 32 s (bands at 84 k-points) on 4 vCPUs (Intel Xeon), summing to 77 s.", "r²SCAN+SOC single point with band energies (8 atoms, 48 k-points, with a search for the band edges over many further k-points): 4.5 min on 16 vCPUs (Intel Xeon).", "Together these used 26 vCPU-hours."]}}